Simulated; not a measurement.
{"formula": "Ti3AlC2", "space_group": "P6_3/mmc", "property": "sound speeds, the Debye temperature, and rough estimates of the thermal conductivity", "method": {"name": "Christoffel's equation for sound, starting from the crystal as relaxed in r²SCAN+D4", "program": "dft", "run_in": "r²SCAN+D4", "by_quantity": ["Debye temperature, longitudinal speed of sound, transverse speed of sound: r²SCAN+D4, from the elastic constants"], "in_general": "The elastic constants, from strained cells in the ground state's own method, give the speeds and the Debye temperature. Cahill's model gives the conductivity of a glass, and Slack's formula a rough one for the crystal, with no scattering calculated and the anharmonicity guessed from Poisson's ratio. In our test on 51 measured crystals, with r²SCAN's elastic constants, Slack's was typically off by a factor of 2.6, either way. The ground state's own program gives the stresses. Our own scripts fit the elastic constants to them, and apply the published formulas."}, "structure": {"cell": {"a": 3.062, "c": 18.582}, "sites": [["Ti", "2a", 0, 0, 0], ["Ti", "4f", "1/3", "2/3", 0.1273], ["Al", "2b", 0, 0, 0.25], ["C", "4f", "1/3", "2/3", 0.5695]], "relaxed_in": "r²SCAN+D4", "starting_structure": "a calculated one from the Materials Project"}, "values": {"longitudinal_sound_speed_of_a_polycrystal_in_km/s": 9.15, "shear_sound_speed_of_a_polycrystal_in_km/s": 5.73, "Debye_mean_of_the_sound_speeds_in_km/s": 6.31, "highest_sound_speed_in_any_direction_in_km/s": 9.49, "lowest_sound_speed_in_any_direction_in_km/s": 5.55, "acoustic_impedance_of_a_polycrystal_in_MRayl": 39.2, "Debye_temperature_from_the_elastic_constants_in_K": 808, "least_lattice_thermal_conductivity_at_300_K_by_Cahill's_model_in_W/(m_K)": 1.49, "lattice_thermal_conductivity_at_300_K_by_Slack's_formula_in_W/(m_K)": null}, "notes_on_the_results": {"notes": ["Sound, from the elastic constants by the DFT code's r²SCAN+D4: in a polycrystal 9.15 km/s lengthwise and 5.73 in shear, from a bulk modulus of 171 GPa, a shear modulus of 141 GPa and a density of 4.28 g/cm³. Its acoustic impedance is 39.2 MRayl.", "The three waves' speeds in km/s are 9.49, 5.96 and 5.55 along a; 8.70, 5.55 and 5.55 along c. Over all directions they range from 5.55 to 9.49.", "Debye temperature: 808 K, from a mean speed of 6.31 km/s, which is over the single crystal's directions and weights the slowest waves most.", "Cahill's model gives 1.49 W/(m K) at 300 K for the conductivity that its lattice would have as a glass, which is roughly the least that it could have.", "In r²SCAN+D4 it is a metal, whose electrons carry and scatter heat, so Slack's estimate is left out.", "A scan of these strained cells with the program dftd4 found no sharp step in D4."]}, "run_times": {"this_calculation": ["r²SCAN+D4 relaxation in a fixed cell for the elastic constants, 5 runs (12 atoms, 1,936 k-points): from 16 s (3 steps) to 1.9 min (5 steps) on 16 vCPUs, summing to 5.1 min.", "dftd4, D4 dispersion coefficients under strain (12 atoms): 2 s on 4 vCPUs (Intel Xeon).", "Together these used 82 vCPU-minutes."]}}